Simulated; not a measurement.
{"formula": "RbCr(SeO4)2", "space_group": "P-3", "property": "relaxed structure and formation energy", "method": {"name": "r²SCAN", "program": "dft", "known_error": "On oxides and halides in our tests, it missed measured formation enthalpies by 0.07 eV per atom and volumes by 1% on average. Its competing phases and elements may have used any of our builds. Put on one zero, their energies agreed within 0.13 meV per atom in nine of ten, but about one magnetic run in fifty ended in another state."}, "notes": ["A learned potential took the relaxation's first steps, and DFT finished it. No distortion of lower symmetry was looked for, except any that an order of spins or orbitals brings, so the crystal may be unstable against one.", "The hull is built from a list of measured and predicted phases of these elements, in the same method. Most of those were relaxed by a learned potential and then loosely by DFT, which in a few left the potential's cell as it was.", "In our tests the cohesive energies of 22 transition metals missed by 0.4 eV per atom on average, and a compound carries its elements' errors in proportion.", "A label such as O1 counts that element's sites, in the structure's order.", "Its gap is called direct or indirect in the zone of the magnetic cell, which is twice as large as the crystal's primitive cell and folds its bands.", "r²SCAN can choose the wrong magnetic order, or give one to a crystal that really has none."], "caution": "Some of these results are doubtful; see the notes after them.", "structure": {"cell": {"a": 4.957, "c": 8.599}, "sites": [["Rb", "1a", 0, 0, 0], ["Cr", "1b", 0, 0, 0.5], ["Se", "2d", "1/3", "2/3", 0.3017], ["O", "2d", "1/3", "2/3", 0.1136], ["O", "6g", 0.0336, 0.3341, 0.3627]], "relaxed_in": "r²SCAN", "before_relaxation": {"source": "a calculated one, made by putting other elements into a structure from the Materials Project or the Crystallography Open Database and relaxing it with the learned potential PET-OMat", "space_group": "P-3", "cell": {"a": 5.052, "c": 8.987}, "sites": [["Rb", "1a", 0, 0, 0], ["Cr", "1b", 0, 0, 0.5], ["Se", "2d", "1/3", "2/3", 0.3056], ["O", "2d", "1/3", "2/3", 0.1223], ["O", "6g", 0.0348, 0.3335, 0.3645]]}}, "values": {"formation_energy_eV_per_atom": -1.315, "energy_above_hull_meV_per_atom": 0, "cohesive_energy_eV_per_atom": 3.98, "band_gap_eV": 2.89, "gap_is_direct": true, "least_direct_gap_eV": 2.89, "density_g_per_cm3": 3.84, "volume_Å3_per_atom": 15.25, "magnetic_order": "antiferromagnetic", "kind_of_order_is_decided_in_this_method": true, "net_moment_μB_per_formula_unit": 0.0, "dimensions_of_bonding": 3, "is_polar": false, "nearest_neighbours_Å": {"Se–O": 1.62, "Cr–O": 1.97, "Rb–O": 3.02}, "neighbours": {"Rb": "12 O (6 at 3.02 and 6 at 3.50 Å)", "Cr": "6 O at 1.97 Å [CrO₆ octahedron]", "Se": "4 O (1 at 1.62 and 3 at 1.66 Å) [SeO₄ tetrahedron]", "O1": "1 Se at 1.62 Å and 3 Rb at 3.02 Å", "O2": "1 Se at 1.66 Å, 1 Cr at 1.97 Å (Se–O–Cr 133°) and 1 Rb at 3.50 Å"}, "shortest_distances_of_other_pairs_Å": {"Rb–Se": 3.86}, "lowest_mixture_of_other_formulas": [{"formula": "SeO2", "space_group": "P4_2/mbc", "share_of_atoms": 0.333, "formation_energy_eV_per_atom": -0.705, "structure_is_from": "the Materials Project"}, {"formula": "RbCr3O8", "space_group": "C2/m", "share_of_atoms": 0.333, "formation_energy_eV_per_atom": -2.067, "structure_is_from": "the Materials Project"}, {"formula": "Rb2Se2O7", "space_group": "C2/c", "share_of_atoms": 0.306, "formation_energy_eV_per_atom": -1.21, "structure_is_from": "the Materials Project"}, {"formula": "O2", "space_group": "C2/m", "share_of_atoms": 0.028, "formation_energy_eV_per_atom": -0.028, "structure_is_from": "the Materials Project"}], "energy_above_that_mixture_meV_per_atom": -21}, "notes_on_the_results": {"notes": ["The lowest orders that were compared lie within 1 meV per magnetic atom of each other, so in this method the crystal would order only below about 10 K, if at all, unless other pairs of spins couple more strongly.", "Through its 6 O, Cr shares corners with 6 Se. Through its 4 O, Se shares corners with 3 Cr. That count leaves out Rb.", "The formation energy is relative to bcc Rb, antiferromagnetic bcc Cr, trigonal Se and O₂ molecules.", "Another structure of this formula, one from Alexandria in space group R-3, lies 2 meV per atom above the crystal, which counts as a tie, and has nearly the same volume.", "Without a U, the gap in r²SCAN of a compound with moments on an open d shell can be several times too narrow."]}, "run_times": {"relaxation_and_ground_state": ["r²SCAN single point, 5 runs: from 8 s (12 atoms, 75 k-points, light settings) to 19 s (24 atoms, 36 k-points, spin-polarised, light settings) on 4 vCPUs (Intel Xeon), summing to 67 s.", "r²SCAN single point, 5 runs (spin-polarised): from 5 s (24 atoms, 36 k-points, light settings) to 35 s (24 atoms, 144 k-points) on 16 vCPUs, summing to 68 s.", "r²SCAN relaxation (12 atoms, 75 k-points, spin-polarised, 7 steps): 15 s on 16 vCPUs (Intel Xeon).", "r²SCAN single point with band energies, 3 runs (24 atoms, 144 k-points, spin-polarised): from 23 s (bands at 46 k-points) to 78 s (bands at 147 k-points) on 16 vCPUs, summing to 2.7 min.", "Together these used 70 vCPU-minutes."]}}